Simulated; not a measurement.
{"formula": "LiScVO4", "space_group": "Imma", "property": "relaxed structure and formation energy", "method": {"name": "r²SCAN+U (U = 1 eV on V)", "program": "dft", "known_error": "On oxides and halides with a U in our tests, it missed measured formation enthalpies by 0.03 eV per atom and volumes by 1% on average. Its competing phases and elements may have used any of our builds. Put on one zero, their energies agreed within 0.13 meV per atom in nine of ten, but about one magnetic run in fifty ended in another state."}, "notes": ["A learned potential took the relaxation's first steps, and DFT finished it. No distortion of lower symmetry was looked for, except any that an order of spins or orbitals brings, so the crystal may be unstable against one.", "The hull is built from a list of measured and predicted phases of these elements, in the same method. Most of those were relaxed by a learned potential and then loosely by DFT, which in a few left the potential's cell as it was.", "The energies of the metals with a U, and of O₂, F₂ and Cl₂, each have a shift that is fitted to measured formation enthalpies.", "A label such as O1 counts that element's sites, in the structure's order.", "The formation energy is relative to bcc Li, hcp Sc (ferromagnetic in r²SCAN, unlike the real metal; the moments lower that metal by about 40 meV per Sc atom), V's fitted energy and O₂'s fitted energy.", "Our list of phases has no other structure of this formula, so none was compared.", "The relaxed crystal is itself among the listed phases, one from the Materials Project.", "Its gap is called direct or indirect in the zone of the magnetic cell, which is twice as large as the crystal's primitive cell and folds its bands.", "In our tests on six oxides and oxyhalides of Ti or V with one d electron, the gap in r²SCAN with a U was 0.1 to 0.7 eV too narrow in three, but about 0.8 too wide in the three whose measured gaps are only 0.1 to 0.2 eV.", "r²SCAN+U can choose the wrong magnetic order, or give one to a crystal that really has none.", "A U can give moments to a compound with one d electron that really has none, as it does the metal SrVO₃, and VO₂, whose ions really pair."], "caution": "Some of these results are doubtful; see the notes after them.", "values": {"formation_energy_eV_per_atom": -2.951, "energy_above_hull_meV_per_atom": 68, "band_gap_eV": 1.09, "gap_is_direct": false, "least_direct_gap_eV": 1.37, "density_g_per_cm3": 3.59, "volume_Å3_per_atom": 11.01, "magnetic_order": "antiferromagnetic", "kind_of_order_is_decided_in_this_method": true, "net_moment_μB_per_formula_unit": 0.0, "dimensions_of_bonding": 3, "is_polar": false, "nearest_neighbours_Å": {"V–O": 1.88, "Li–O": 1.98, "Sc–O": 2.07}, "neighbours": {"Li": "4 O (2 at 1.98 and 2 at 2.11 Å) [LiO₄ tetrahedron, angles 104 to 115°]", "Sc": "6 O (2 at 2.07 and 4 at 2.10 Å) [ScO₆ octahedron, angles 79 to 101°]", "V": "6 O (2 at 1.88 and 4 at 1.99 Å) [VO₆ octahedron, angles 85 to 95°]", "O1": "2 V at 1.99 Å, 1 Sc at 2.07 Å and 1 Li at 2.11 Å", "O2": "1 V at 1.88 Å, 1 Li at 1.98 Å and 2 Sc at 2.10 Å"}, "shortest_distances_of_other_pairs_Å": {"V–V": 2.94, "Sc–V": 3.0, "Sc–Sc": 3.12, "Li–V": 3.43, "Li–Sc": 3.48, "Li–Li": 3.67}, "lowest_mixture_of_other_formulas": [{"formula": "Li3VO4", "space_group": "Pmn2_1", "share_of_atoms": 0.381, "formation_energy_eV_per_atom": -2.5, "structure_is_from": "the Materials Project"}, {"formula": "Sc2O3", "space_group": "Ia-3", "share_of_atoms": 0.333, "formation_energy_eV_per_atom": -3.946, "structure_is_from": "the Materials Project"}, {"formula": "V3O5", "space_group": "P-1", "share_of_atoms": 0.229, "formation_energy_eV_per_atom": -2.519, "structure_is_from": "the Materials Project"}, {"formula": "ScVO4", "space_group": "I4_1/amd", "share_of_atoms": 0.057, "formation_energy_eV_per_atom": -3.066, "structure_is_from": "the Materials Project"}], "energy_above_that_mixture_meV_per_atom": 68}, "structure": {"cell": {"a": 5.889, "b": 6.236, "c": 8.396}, "sites": [["Li", "4e", 0, 0.25, 0.6194], ["Sc", "4a", 0, 0, 0], ["V", "4c", 0.25, 0.25, 0.25], ["O", "8h", 0, 0.0349, 0.2456], ["O", "8i", 0.2356, 0.25, 0.0264]], "relaxed_in": "r²SCAN+U (U = 1 eV on V)", "before_relaxation": {"source": "a calculated one from the Materials Project", "space_group": "Imma", "cell": {"a": 6.013, "b": 6.292, "c": 8.493}, "sites": [["Li", "4e", 0, 0.25, 0.6189], ["Sc", "4a", 0, 0, 0], ["V", "4c", 0.25, 0.25, 0.25], ["O", "8h", 0, 0.0352, 0.2455], ["O", "8i", 0.2335, 0.25, 0.025]]}}, "notes_on_the_results": {"notes": ["Through its 4 O, Li shares corners with 6 Sc and 6 V. Through its 6 O, Sc shares edges with 2 Sc and 4 V, and corners with 6 Li. Through its 6 O, V shares edges with 4 Sc and 2 V, and corners with 6 Li.", "Occupations of the d shells' natural orbitals, out of 1 for each spin, with U = 1 eV on V: V, majority 0.98, 0.37, 0.30, 0.22, 0.20 and minority 0.33, 0.29, 0.18, 0.17, 0.11.", "The electrons with a U may settle in several states, and this is the lowest that a search found in this cell."]}, "run_times": {"relaxation_and_ground_state": ["The learned potential PET-OMat, first guess at the structure, which DFT may not use (14 atoms): 11 s on 4 vCPUs (Intel Xeon).", "r²SCAN+U single point, 15 runs: from 7 s (14 atoms, 72 k-points, light settings) to 56 s (28 atoms, 180 k-points, spin-polarised) on 4 vCPUs, summing to 4.9 min.", "r²SCAN+U single point, 4 runs (28 atoms, spin-polarised, light settings): from 9 s (54 k-points) to 15 s (64 k-points) on 16 vCPUs, summing to 43 s.", "r²SCAN+U single point (28 atoms, 180 k-points, spin-polarised): 4 s on one H100 GPU.", "r²SCAN+U search for the lowest filling of the orbitals, 2 runs (spin-polarised, light settings): 10 s (28 atoms, 15 k-points) and 43 s (14 atoms, 16 k-points) on 4 vCPUs (Intel Xeon 6975P-C).", "r²SCAN+U relaxation (14 atoms, 5×5×5 k-mesh, spin-polarised, 6 steps): 21 s on 4 vCPUs (AMD EPYC 9R45).", "r²SCAN+U relaxation, 2 runs (28 atoms, 32 k-points, spin-polarised): 20 s (7 steps) and 24 s (6 steps) on 16 vCPUs (AMD EPYC).", "r²SCAN+U single point with band energies, 2 runs (28 atoms, 180 k-points, spin-polarised): 37 s (bands at 40 k-points) and 39 s (bands at 81 k-points) on 16 vCPUs (AMD EPYC).", "Together these used 69 vCPU-minutes and 4 s of an H100."]}}